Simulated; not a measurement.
{"formula": "CaMgAu", "space_group": "P4/nmm", "property": "relaxed structure and formation energy", "method": {"name": "r²SCAN", "program": "our DFT code", "known_error": "On alloys and other crystals with few anions or none in our tests, it missed measured formation enthalpies by 0.05 eV per atom and volumes by 1.5% on average. Its competing phases and elements may have used any of our builds. Put on one zero, their energies agreed within 0.13 meV per atom in nine of ten, but about one magnetic run in fifty ended in another state."}, "notes": ["A learned potential took the relaxation's first steps, and DFT finished it. No distortion of lower symmetry was looked for, except any that an order of spins or orbitals brings, so the crystal may be unstable against one.", "The values with spin–orbit coupling rest on a further run, with no atom moved. All the others leave it out. In our tests on six compounds, our DFT code and VASP differed by 0.01 eV per atom on average in the coupling's effect on the formation energy.", "The hull is built from a list of measured and predicted phases of these elements, in the same method. Most of those were relaxed by a learned potential and then loosely by DFT, which in a few left the potential's cell as it was.", "In our tests the cohesive energies of 22 transition metals missed by 0.4 eV per atom on average, and a compound carries its elements' errors in proportion.", "The states at the Fermi level are averaged over about 0.1 eV.", "The formation energy is relative to fcc Ca, hcp Mg and fcc Au."], "values": {"formation_energy_eV_per_atom": -0.658, "energy_above_hull_meV_per_atom": 26, "cohesive_energy_eV_per_atom": 3.06, "band_gap_eV": 0.0, "states_at_fermi_level_per_eV_per_atom": 0.55, "unenhanced_sommerfeld_coefficient_mJ_per_K2_per_mol_of_atoms": 1.3, "density_g_per_cm3": 6.04, "volume_Å3_per_atom": 23.93, "magnetic_order": "none", "formation_energy_with_spin_orbit_eV_per_atom": -0.675, "band_gap_with_spin_orbit_eV": 0.0, "states_at_fermi_level_with_spin_orbit_per_eV_per_atom": 0.55, "dimensions_of_bonding": 3, "is_polar": false, "nearest_neighbours_Å": {"Mg–Au": 2.79, "Ca–Au": 3.16}, "neighbours": {"Ca": "5 Au (1 at 3.16 and 4 at 3.21 Å), 4 Mg at 3.47 Å and 4 Ca at 3.78 Å", "Mg": "4 Au at 2.79 Å, 4 Mg at 3.07 Å and 4 Ca at 3.47 Å [cuboctahedron]", "Au": "4 Mg at 2.79 Å and 5 Ca (1 at 3.16 and 4 at 3.21 Å)"}, "lowest_mixture_of_other_formulas": [{"formula": "Ca2Mg3Au2", "space_group": "C2/m", "share_of_atoms": 0.778, "formation_energy_eV_per_atom": -0.577, "structure_is_from": "Alexandria"}, {"formula": "CaAu", "space_group": "P2_1/m", "share_of_atoms": 0.222, "formation_energy_eV_per_atom": -0.853, "structure_is_by_analogy": true}], "energy_above_that_mixture_meV_per_atom": -20}, "structure": {"origin_choice": 2, "cell": {"a": 4.339, "c": 7.628}, "sites": [["Ca", "2c", 0.25, 0.25, 0.355], ["Mg", "2a", 0.75, 0.25, 0], ["Au", "2c", 0.25, 0.25, 0.7692]], "relaxed_in": "r²SCAN", "before_relaxation": {"source": "a calculated one from the Alexandria database", "space_group": "P4/nmm", "origin_choice": 2, "cell": {"a": 4.339, "c": 7.77}, "sites": [["Ca", "2c", 0.25, 0.25, 0.3556], ["Mg", "2a", 0.75, 0.25, 0], ["Au", "2c", 0.25, 0.25, 0.766]]}}, "notes_on_the_results": {"notes": ["The crystal lies 26 meV per atom above another structure of this formula, one from OQMD in space group Pnma. That structure has a formation energy of −0.685 eV per atom and 23.4 Å³ per atom, and is listed with 12 atoms in its primitive cell. On its own mesh of k-points, that structure's gap is zero in r²SCAN.", "No lower state came from starting with parallel or opposed spins."]}, "run_times": {"relaxation_and_ground_state": ["The learned potential PET-MAD, first guess at the structure, which DFT may not use (6 atoms): 13 s on 4 vCPUs (AMD EPYC).", "Our DFT code, r²SCAN single point, 11 runs: from 4 s (6 atoms, 216 k-points, light settings) to 41 s (12 atoms, 128 k-points, spin-polarised, light settings) on 4 vCPUs, summing to 3.3 min.", "Our DFT code, r²SCAN single point (12 atoms, 108 k-points, spin-polarised, light settings): 9 s on 16 vCPUs (AMD EPYC).", "Our DFT code, r²SCAN relaxation (6 atoms, 294 k-points, 7 steps): 30 s on 4 vCPUs (Intel Xeon).", "Our DFT code, r²SCAN single point with band energies (6 atoms, 294 k-points, bands at 160 k-points): 8 s on 4 vCPUs (AMD EPYC).", "Our DFT code, r²SCAN single point with density of states (6 atoms, 128 k-points, 1,024-point k-mesh for the density of states): 10 s on 4 vCPUs (AMD EPYC).", "Our DFT code, r²SCAN+SOC single point with density of states (6 atoms, 128 k-points, 1,024-point k-mesh for the density of states): 9 s on 16 vCPUs (AMD EPYC).", "Together these used 22 vCPU-minutes."]}}